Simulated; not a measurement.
{"material": "amorphous Si₅₃Al₄₇ oxynitride with 50% N", "family": "silicate glasses and oxynitrides", "design": {"base": "Si", "second": "Al", "second_percent": 47, "third": null, "third_percent": 0, "fourth": null, "fourth_percent": 0, "nitrogen": 50}, "nominal_atomic_percent": {"Al": 19.49, "N": 29.27, "O": 29.27, "Si": 21.97}, "method": "One cell of this glass, which learned potentials quenched from the melt and DFT then relaxed. One cell's values scatter about the glass's. Springs kept the hot anions from pairing. So fast a quench leaves more disorder than a real glass has, and the composition may really crystallise or unmix. VASP then calculated the cells in r²SCAN+rVV10 at one k-point, without spin. A cell counts as relaxed if no force is over 0.15 eV/Å. A learned potential proposes how the ions follow a strain or a field, and directions in which it slides are pinned. That can leave one cell's modulus a fifth too high. The moduli are Voigt's averages, an upper bound. Neighbours are counted within 1.32 times the cation's usual distance to its three nearest anions, and their means are over the cations. The mean bond length averages each kind of bond's median. The formation energy is from the elements' crystals and molecules, whose runs had their own cutoff and k-meshes, with no correction. The electrons' responses are plain r²SCAN's. The spectrum is of independent electrons on a finer mesh, with the empty bands raised by HSE06's shift. Tauc's line is fitted where α is 30,000 to 200,000 per cm, and no gap is given where it ends well below the cells' lowest transitions. The index is at 633 nm, from ε∞ in a finite field, with that spectrum's dispersion.", "check_against_measurements": {"summary": "Against measurements on dense films and bulk glasses of oxides and oxynitrides, this method's mean error, and its root-mean-square error in a change, were: density 1% low and 5% (45 cases); Young's modulus 18% low and 21% (29 cases); index 1% high and 3% (34 cases); dielectric constant κ 3% low and 37% (76 cases); Tauc gap 13% low and 23% (31 cases, and 1 with no value). Over amorphous materials of all sorts, they were 1% high and 2% for 50 bond lengths, and 1% high and 13% for 53 coordination numbers. No formation energy or thermal conductivity was compared.", "properties": {"density": {"bar": "met", "least_change_taken_as_resolved": "12%"}, "Young's modulus": {"bar": "missed, with an error in a change of 21% (23% among films), against a bar of 11% and 64% for predicting no change", "least_change_taken_as_resolved": "26%"}, "refractive index": {"bar": "missed, with an error in a change of 4.1% among films, against a bar of 3.5% and 19% for predicting no change", "least_change_taken_as_resolved": "7%"}, "dielectric constant κ": {"bar": "missed, with an error in a change of 37% (45% among films), against a bar of 15% and 90% for predicting no change", "least_change_taken_as_resolved": "57%"}, "Tauc gap": {"bar": "missed, with an error in a change of 23%, against a bar of 9% and 39% for predicting no change", "least_change_taken_as_resolved": "26%"}, "mean bond length": {"bar": "missed, with an error in a change of 2.7% among films, against a bar of 2% and 22% for predicting no change", "least_change_taken_as_resolved": "4%"}, "mean coordination number": {"bar": "missed, with an error in a change of 13% (15% among films), against a bar of 10% and 69% for predicting no change", "least_change_taken_as_resolved": "17%"}}}, "atoms_in_the_cell": {"Al": 19, "N": 29, "O": 29, "Si": 22}, "density_g_per_cm3": 2.993, "youngs_modulus_gpa": 180.793, "mean_coordination": 4.146, "mean_bond_length_angstrom": 1.777, "formation_energy_ev_per_atom": -2.057, "static_dielectric_constant": 8.653, "refractive_index": 1.838, "tauc_gap_ev": 5.027, "bulk_modulus_gpa": 135.3, "shear_modulus_gpa": 70.772, "electronic_dielectric_constant": 3.302, "hse06_gap_between_levels_at_gamma_ev": 3.961, "failures": [], "structure_from_the_learned_potential": {"cubic_cell_side_angstrom": 10.364, "positions_angstrom": {"Al": [[6.762, 2.584, 3.823], [9.352, 4.289, 10.15], [8.052, 1.801, 8.92], [6.406, 10.217, 6.679], [5.525, 7.756, 1.442], [7.475, 7.985, 6.369], [8.443, 5.191, 4.911], [0.059, 9.511, 2.605], [4.533, 4.531, 1.565], [8.26, 9.242, 0.921], [1.33, 3.104, 1.508], [3.718, 8.156, 6.138], [6.739, 5.957, 10.246], [0.454, 6.781, 2.978], [1.351, 6.654, 7.41], [9.19, 0.53, 6.739], [1.989, 2.295, 8.892], [7.965, 7.058, 2.961], [1.768, 9.548, 7.886]], "N": [[4.707, 0.693, 1.795], [5.696, 4.431, 0.073], [5.265, 7.296, 9.741], [6.002, 3.196, 5.351], [8.341, 3.62, 1.213], [1.238, 3.716, 7.894], [2.891, 7.815, 7.809], [5.584, 8.516, 6.026], [8.484, 8.853, 2.728], [7.212, 6.74, 4.72], [0.242, 2.966, 3.067], [5.058, 1.088, 6.89], [8.373, 5.689, 9.631], [2.39, 0.813, 7.922], [9.985, 2.102, 6.02], [4.725, 10.242, 9.363], [1.14, 9.359, 9.648], [5.652, 8.529, 3.086], [3.836, 2.534, 9.119], [5.754, 3.181, 2.318], [6.811, 0.709, 3.642], [8.072, 9.625, 5.66], [3.753, 5.17, 8.505], [9.333, 5.724, 3.193], [2.272, 9.037, 5.454], [6.453, 9.336, 0.541], [3.152, 3.315, 1.578], [6.787, 1.731, 10.334], [7.554, 1.406, 7.221]], "O": [[1.782, 9.905, 2.771], [0.517, 7.753, 1.453], [3.956, 2.186, 3.924], [6.928, 6.659, 1.532], [0.185, 8.277, 4.009], [4.094, 10.191, 4.219], [1.974, 6.161, 3.365], [0.388, 6.887, 9.002], [6.837, 9.117, 8.081], [0.419, 4.41, 0.782], [8.174, 3.661, 3.895], [6.062, 3.562, 7.986], [9.329, 4.686, 6.327], [1.706, 1.231, 4.638], [9.175, 3.219, 8.629], [2.613, 7.047, 10.321], [3.486, 3.377, 6.322], [1.049, 1.78, 0.042], [0.189, 9.643, 6.756], [8.456, 7.179, 7.481], [2.261, 5.637, 6.345], [8.807, 8.295, 9.95], [4.053, 4.636, 4.054], [0.269, 7.17, 6.215], [4.34, 6.235, 2.124], [9.656, 0.507, 3.826], [9.725, 0.005, 1.073], [9.459, 0.655, 8.898], [4.177, 7.015, 4.7]], "Si": [[1.165, 7.818, 10.305], [6.187, 2.38, 6.838], [5.825, 8.92, 9.315], [9.274, 4.004, 2.621], [2.678, 4.409, 7.263], [4.36, 3.34, 4.984], [10.035, 3.445, 7.112], [5.356, 10.224, 3.196], [0.651, 8.551, 5.56], [5.611, 0.51, 0.343], [2.476, 10.226, 4.207], [0.231, 1.869, 4.425], [9.01, 7.047, 8.959], [6.753, 3.169, 0.905], [3.506, 6.042, 3.568], [4.22, 2.247, 2.326], [4.822, 3.881, 9.01], [5.737, 7.673, 4.554], [0.223, 0.341, 10.074], [4.027, 1.034, 8.228], [8.153, 10.053, 3.99], [3.673, 6.826, 9.06]]}}, "structure_relaxed_by_dft": {"cubic_cell_side_angstrom": 10.354, "positions_angstrom": {"Al": [[6.76, 2.582, 3.825], [9.354, 4.282, 10.129], [8.051, 1.788, 8.909], [6.404, 10.213, 6.676], [5.504, 7.74, 1.441], [7.45, 7.984, 6.386], [8.433, 5.192, 4.907], [0.06, 9.505, 2.602], [4.538, 4.528, 1.578], [8.253, 9.229, 0.926], [1.331, 3.111, 1.503], [3.712, 8.16, 6.129], [6.737, 5.946, 10.247], [0.451, 6.77, 2.973], [1.336, 6.654, 7.396], [9.187, 0.524, 6.735], [1.987, 2.296, 8.89], [7.948, 7.057, 2.963], [1.765, 9.537, 7.884]], "N": [[4.702, 0.691, 1.791], [5.689, 4.424, 0.079], [5.256, 7.282, 9.741], [6.006, 3.211, 5.354], [8.336, 3.622, 1.21], [1.237, 3.715, 7.897], [2.885, 7.817, 7.804], [5.57, 8.513, 6.019], [8.478, 8.851, 2.732], [7.196, 6.73, 4.714], [0.242, 2.969, 3.057], [5.05, 1.093, 6.881], [8.362, 5.676, 9.614], [2.382, 0.816, 7.913], [9.972, 2.098, 6.011], [4.719, 10.226, 9.347], [1.152, 9.347, 9.652], [5.658, 8.522, 3.082], [3.834, 2.533, 9.107], [5.752, 3.173, 2.317], [6.804, 0.714, 3.645], [8.067, 9.613, 5.66], [3.758, 5.172, 8.485], [9.315, 5.722, 3.187], [2.264, 9.025, 5.436], [6.446, 9.323, 0.542], [3.152, 3.312, 1.577], [6.779, 1.729, 10.317], [7.549, 1.394, 7.21]], "O": [[1.784, 9.904, 2.753], [0.507, 7.74, 1.453], [3.965, 2.181, 3.928], [6.923, 6.652, 1.535], [0.188, 8.271, 3.995], [4.09, 10.178, 4.207], [1.964, 6.132, 3.359], [0.386, 6.877, 8.989], [6.826, 9.091, 8.067], [0.429, 4.421, 0.772], [8.168, 3.659, 3.893], [6.06, 3.555, 7.986], [9.325, 4.681, 6.319], [1.704, 1.231, 4.629], [9.168, 3.207, 8.622], [2.605, 7.032, 10.312], [3.474, 3.378, 6.311], [1.049, 1.779, 0.046], [0.193, 9.632, 6.756], [8.457, 7.175, 7.468], [2.246, 5.632, 6.334], [8.796, 8.285, 9.942], [4.074, 4.635, 4.046], [0.257, 7.162, 6.196], [4.34, 6.24, 2.128], [9.652, 0.506, 3.821], [9.715, 0.001, 1.074], [9.459, 0.644, 8.887], [4.159, 7.019, 4.696]], "Si": [[1.158, 7.804, 10.297], [6.188, 2.38, 6.831], [5.819, 8.906, 9.309], [9.265, 4.007, 2.618], [2.673, 4.409, 7.258], [4.364, 3.337, 4.987], [10.034, 3.44, 7.104], [5.354, 10.213, 3.191], [0.645, 8.544, 5.548], [5.603, 0.508, 0.338], [2.474, 10.218, 4.199], [0.228, 1.875, 4.418], [8.995, 7.035, 8.95], [6.751, 3.162, 0.904], [3.497, 6.032, 3.57], [4.211, 2.243, 2.326], [4.817, 3.881, 9.004], [5.729, 7.666, 4.552], [0.23, 0.337, 10.068], [4.021, 1.034, 8.217], [8.146, 10.045, 3.994], [3.667, 6.822, 9.05]]}}, "run_times": ["melt and quench on the learned potential PET-MAD-S 1.6 (with VASP's single points, to correct its pressure), 6 runs (99 to 101 atoms): 4,607 to 5,759 s each on 4 vCPUs (AMD EPYC).", "r²SCAN+rVV10 relaxation in VASP, 6 runs (99 to 101 atoms): 295 to 819 s each on 16 vCPUs (AMD EPYC, Intel Xeon).", "r²SCAN response to a field in VASP, 4 runs (99 to 101 atoms): 339 to 1,164 s each on 16 vCPUs (AMD EPYC, Intel Xeon).", "r²SCAN+rVV10 force constants in VASP, 4 runs (99 to 101 atoms): 504 to 570 s each on 16 vCPUs (AMD EPYC).", "r²SCAN+rVV10 elastic constants in VASP, 6 runs (99 to 101 atoms): 549 to 1,100 s each on 16 vCPUs (AMD EPYC, Intel Xeon).", "HSE06 levels in VASP, 4 runs (99 to 101 atoms): 110 to 282 s each on 16 vCPUs (AMD EPYC).", "r²SCAN optical spectrum in VASP, 4 runs (99 to 101 atoms): 336 to 537 s each on 16 vCPUs (AMD EPYC)."]}